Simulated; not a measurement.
{"formula": "Ba3Hf2TiO9", "space_group": "P-3m1", "property": "dielectric response", "method": {"name": "r²SCAN perturbation theory, at 0 K", "program": "dft", "known_error": "In our tests against measurements, in r²SCAN, electronic permittivities under 5, in transition metals' compounds, were typically 10% off (4 crystals), and static ones over 40 were from 6 to 130% too high, the largest worst (8, mostly measured at room temperature)."}, "notes": ["The indices and the reflectance, at normal incidence, hold well below the gap and above the vibrations, and the polarisability is by Clausius and Mossotti's relation. A single permittivity is a mean over directions, and the single index and the reflectance follow from the mean electronic permittivity. The principal indices are listed lowest first, and the birefringence is their spread.", "Tensors have x along a and y in the plane of a and b, and a Born tensor is that of the atom at its site's listed position, with a row for each direction of the field. An element's sites are numbered in the structure's order.", "The listed frequencies are harmonic, at Γ and transverse, with each degenerate set given once. Stability away from Γ wasn't calculated.", "The values leave out spin–orbit coupling.", "The remaining notes are on the crystal's structure and ground state.", "In a wide-gap oxide of Ti, V, Nb, Ta, Mo or W, the gap in r²SCAN is typically 0 to 15% below the measured edge of absorption, by our tests."], "caution": "Some of these results are doubtful; see the notes after them.", "structure": {"cell": {"a": 5.816, "c": 7.128}, "sites": [["Ba", "1a", 0, 0, 0], ["Ba", "2d", "1/3", "2/3", 0.3363], ["Hf", "2d", "1/3", "2/3", 0.8284], ["Ti", "1b", 0, 0, 0.5], ["O", "3e", 0.5, 0, 0], ["O", "6i", 0.162, 0.838, 0.6606]], "relaxed_in": "r²SCAN", "starting_structure": "a calculated one from the Alexandria database"}, "values": {"static_permittivity": 63.9, "electronic_permittivity": 4.79, "ionic_permittivity": 59.1, "refractive_index": 2.19, "principal_refractive_indices": [2.186, 2.19, 2.19], "birefringence": 0.004, "reflectance_below_the_gap": 0.139, "electronic_polarisability_Å3_per_formula_unit": 27.8, "static_permittivity_tensor": [[66.4, 0, 0], [0, 66.4, 0], [0, 0, 59.0]], "electronic_permittivity_tensor": [[4.8, 0, 0], [0, 4.8, 0], [0, 0, 4.78]], "born_charges_e": [{"site": "Ba1", "mean": 2.76, "tensor": [[2.65, 0, 0], [0, 2.65, 0], [0, 0, 2.97]]}, {"site": "Ba2", "mean": 2.73, "tensor": [[2.78, 0, 0], [0, 2.78, 0], [0, 0, 2.62]]}, {"site": "Hf", "mean": 6.16, "tensor": [[6.11, 0, 0], [0, 6.11, 0], [0, 0, 6.26]]}, {"site": "Ti", "mean": 6.24, "tensor": [[6.36, 0, 0], [0, 6.36, 0], [0, 0, 6.0]]}, {"site": "O1", "mean": -2.95, "tensor": [[-2.08, 0, 0], [0, -3.7, -1.23], [0, -1.32, -3.08]]}, {"site": "O2", "mean": -2.98, "tensor": [[-3.53, 0.88, -1.2], [0.88, -2.51, 0.7], [-1.16, 0.67, -2.91]]}], "infrared_active_frequencies_cm-1": [91, 105, 129, 132, 157, 169, 173, 247, 298, 306, 373, 433, 488, 493, 558, 794], "permittivity_that_each_adds": [2.56, 3.77, 4.74, 1.06, 26.1, 13.6, 4.97, 0.0, 0.44, 0.68, 0.06, 0.09, 0.53, 0.37, 0.16, 0.0], "other_optical_frequencies_cm-1": [102, 104, 161, 163, 170, 213, 223, 249, 387, 422, 465, 754], "highest_polar_longitudinal_frequency_cm-1": 795}, "ground_state": {"method": "r²SCAN", "program": "dft", "energy_above_hull_meV_per_atom": 5, "magnetic_order": "none"}, "notes_on_the_results": {"notes": ["The k-mesh may be coarse for the vibrations. It wasn't refined further, since a small error in their forces would change the static permittivity by under 4%.", "Of the 59.1 that the ions add to the mean permittivity, 26.1 comes from the vibration at 157 cm⁻¹ (kinetic energy 64% O, 22% Hf and 11% Ti), 13.6 from that at 169 cm⁻¹ (71% O and 27% Hf) and 4.97 from that at 173 cm⁻¹ (88% O). The lowest vibration that adds 0.1 or more is at 91 cm⁻¹ (91% Ba), and adds 2.56. The polar vibrations' mean frequency, weighted by what each adds and taken over inverse squares, is 148 cm⁻¹.", "The lowest optical vibration's kinetic energy is 91% Ba, and the highest one's 98% O.", "The structure's symmetry forbids piezoelectricity."]}, "run_times": {"this_property": ["r²SCAN DFPT Γ-point phonons, permittivity and Born charges with their ground state (15 atoms, 4×4×4 k-mesh, further k-points of its own for the field's response): 45 s on 16 vCPUs (AMD EPYC)."]}}